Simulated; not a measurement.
{"film": "amorphous Ga–Zn oxide (Ga:Zn = 1:2)", "defect": "none", "method": "Plane-wave PAW DFT in VASP 6.6.1, with the potentials In_d, Ga_d_GW, Zn, O and H, at 450 eV, in a periodic amorphous cell of about 72 metal atoms, made self-consistent at the one k-point (¼, ¼, ¼). Each run begins with a rough one in PBEsol, which in a charged cell gives a BRMIX warning, as it starts from neutral atoms. Every run is a single point at a structure that r²SCAN relaxed in our DFT code, in a cell that a learned potential had quenched. The O K edge is the absorption of X-rays by one O's 1s electron, in the dipole approximation, as the mean of three polarisations. The cell is made self-consistent, without spin, with a whole 1s electron or half of one taken from that O and from the cell, in the meta-GGA r²SCAN or LAK. With that density held, the empty levels are found at four special k-points. A line's energy is its level, plus the cost in total energy of the whole hole in the same functional, plus one constant for each method, which puts crystalline ZnO's highest peak at 537.6 eV, the median of seven published spectra, which span 1.1 eV. Lines are Gaussians, 1 eV wide at half height, and there are no vibrations or excitations of a second electron. Everything is for 528 to 548 eV. The edge is where the cross-section first reaches 0.25 Mb, the mean energy is weighted by it, and a peak is a maximum that stands out by 3% of the highest. An initial-state shift is the depth of r²SCAN's 1s level with no hole, less the mean in the perfect cell. The O were drawn at random. In, Ga and Zn count as bonded to O within 2.65, 2.35 and 2.5 Å, and to H within 2.45, 2.2 and 2.25, and H to O within 1.3.", "film's_making": "The film is modelled by 7 cubic, periodic and stoichiometric cells of 156 atoms, with no surface and no hydrogen of their own. A learned potential cooled each from a melt, at 30 K/ps from 1,900 to 700 K, at no pressure. Most compositions were cooled more slowly, but those like this one then tend to crystallise. 1 more of this film's cells was dropped for beginning to crystallise. r²SCAN relaxed the cells to zero pressure, though a cube keeps a shear stress of about 1 GPa, and aged them: it put a vacancy (neutral, and +2) or a proton at each O, or a hydride beside each metal atom, relaxed, undid that and relaxed again, and kept any form that was over 0.04 eV lower with no O–O or metal–metal bond. A wider search can still find lower ones. A sputtered or ALD film isn't made so, and its structure may differ.", "known_errors": "At three sites in r²SCAN with a whole hole, a 3×3×3 mesh in place of the four k-points changed the cross-section by 1% on average, and moved the edge and peaks by at most 0.1 eV, though a faint peak can come or go. No larger cell was tried, and no second code has repeated a spectrum.", "lab_check": "Six measured peaks of crystalline β-Ga₂O₃, In₂O₃ and Mg(OH)₂ were compared with our nearest ones. On the scale that we had fixed beforehand, from the highest peaks of ZnO and MgO, r²SCAN's with a whole hole were 1.0 eV off on average, or 30% of the peaks' spacing, which misses our bar of 15%. That matched different peaks of MgO, so after seeing the spectra we set the scale here on ZnO alone. On it the miss is 0.5 eV (15%) with a whole hole in either functional, which is no fresh test. Half a hole does as well on the oxides, but gives no separate first peak in the hydroxide. The heights weren't checked, and we found no measured spectrum of a film like these or of a defect.", "series": "O K edges: perfect cells of amorphous Ga–Zn oxide (Ga:Zn = 1:2)", "cell": {"name": "cell 3", "atoms": "Ga24 Zn48 O84", "side_Å": 12.61, "film's_density_g/cm³": 5.14}, "atoms": [{"O": "atom 143", "neighbours_(and_how_many_O_each_metal_has)": "Ga at 1.82 Å (4 O), Zn at 1.92 Å (4 O), Zn at 1.94 Å (4 O)", "initial-state_shift_in_r²SCAN_eV": -0.63, "cross-section_in_Mb_at_every_0.5_eV_from_528_eV": {"r²SCAN, whole hole": "0.00 0.00 0.00 0.00 0.00 0.01 0.04 0.10 0.21 0.35 0.54 0.69 0.77 0.87 0.92 0.93 0.96 1.00 1.09 1.03 0.86 0.72 0.63 0.57 0.52 0.49 0.45 0.40 0.38 0.35 0.35 0.37 0.35 0.30 0.27 0.28 0.30 0.33 0.34 0.38 0.42"}, "peaks_in_eV_(and_Mb)": {"r²SCAN, whole hole": "537.1 (1.09), 543.5 (0.37)", "r²SCAN, half a hole": "537.2 (1.28)", "LAK, whole hole": "536.9 (1.03), 543.5 (0.37)"}, "edge_eV": {"r²SCAN, whole hole": 532.17, "r²SCAN, half a hole": 532.17, "LAK, whole hole": 532.06}, "mean_energy_eV": {"r²SCAN, whole hole": 538.54, "r²SCAN, half a hole": 538.93, "LAK, whole hole": 538.47}}, {"O": "atom 133", "neighbours_(and_how_many_O_each_metal_has)": "Zn at 1.94 Å (4 O), Ga at 1.95 Å (5 O), Zn at 2.00 Å (5 O), Zn at 2.06 Å (5 O)", "initial-state_shift_in_r²SCAN_eV": -0.37, "cross-section_in_Mb_at_every_0.5_eV_from_528_eV": {"r²SCAN, whole hole": "0.00 0.00 0.00 0.00 0.00 0.00 0.02 0.06 0.15 0.28 0.45 0.69 0.95 1.14 1.23 1.09 0.85 0.73 0.74 0.72 0.61 0.56 0.52 0.50 0.57 0.70 0.76 0.65 0.53 0.52 0.51 0.47 0.45 0.45 0.40 0.33 0.34 0.36 0.35 0.35 0.35"}, "peaks_in_eV_(and_Mb)": {"r²SCAN, whole hole": "535.0 (1.23), 540.9 (0.76)", "r²SCAN, half a hole": "535.1 (1.25), 540.8 (0.90)", "LAK, whole hole": "534.9 (1.18), 540.9 (0.73)"}, "edge_eV": {"r²SCAN, whole hole": 532.41, "r²SCAN, half a hole": 532.42, "LAK, whole hole": 532.34}, "mean_energy_eV": {"r²SCAN, whole hole": 538.89, "r²SCAN, half a hole": 539.2, "LAK, whole hole": 538.84}}, {"O": "atom 130", "neighbours_(and_how_many_O_each_metal_has)": "Ga at 1.87 Å (4 O), Ga at 1.88 Å (4 O), Ga at 1.91 Å (4 O)", "initial-state_shift_in_r²SCAN_eV": 0.91, "cross-section_in_Mb_at_every_0.5_eV_from_528_eV": {"r²SCAN, whole hole": "0.00 0.00 0.00 0.00 0.00 0.00 0.00 0.00 0.01 0.04 0.13 0.39 0.75 0.97 1.17 1.34 1.42 1.37 1.24 1.14 0.91 0.69 0.64 0.60 0.48 0.42 0.43 0.43 0.41 0.38 0.35 0.31 0.26 0.22 0.22 0.28 0.32 0.32 0.29 0.27 0.28"}, "peaks_in_eV_(and_Mb)": {"r²SCAN, whole hole": "536.1 (1.42), 546.2 (0.33)", "r²SCAN, half a hole": "537.2 (1.62), 545.9 (0.38)", "LAK, whole hole": "535.7 (1.41), 546.2 (0.32)"}, "edge_eV": {"r²SCAN, whole hole": 533.28, "r²SCAN, half a hole": 533.28, "LAK, whole hole": 533.21}, "mean_energy_eV": {"r²SCAN, whole hole": 538.52, "r²SCAN, half a hole": 539.04, "LAK, whole hole": 538.46}}, {"O": "atom 97", "neighbours_(and_how_many_O_each_metal_has)": "Ga at 1.80 Å (4 O), Ga at 1.89 Å (4 O), Zn at 1.98 Å (4 O)", "initial-state_shift_in_r²SCAN_eV": -0.08, "cross-section_in_Mb_at_every_0.5_eV_from_528_eV": {"r²SCAN, whole hole": "0.00 0.00 0.00 0.00 0.00 0.00 0.01 0.03 0.11 0.26 0.45 0.65 0.73 0.74 0.80 0.84 0.89 1.04 1.19 1.21 1.12 0.98 0.80 0.63 0.52 0.44 0.38 0.36 0.35 0.33 0.33 0.34 0.36 0.38 0.38 0.39 0.41 0.42 0.41 0.38 0.34"}, "peaks_in_eV_(and_Mb)": {"r²SCAN, whole hole": "537.3 (1.22), 546.2 (0.42)", "r²SCAN, half a hole": "537.9 (1.51), 546.3 (0.49)", "LAK, whole hole": "537.2 (1.15), 546.2 (0.41)"}, "edge_eV": {"r²SCAN, whole hole": 532.48, "r²SCAN, half a hole": 532.52, "LAK, whole hole": 532.37}, "mean_energy_eV": {"r²SCAN, whole hole": 538.89, "r²SCAN, half a hole": 539.33, "LAK, whole hole": 538.86}}, {"O": "atom 106", "neighbours_(and_how_many_O_each_metal_has)": "Ga at 1.85 Å (4 O), Zn at 2.02 Å (4 O), Zn at 2.07 Å (4 O), Zn at 2.15 Å (5 O)", "initial-state_shift_in_r²SCAN_eV": 0.28, "cross-section_in_Mb_at_every_0.5_eV_from_528_eV": {"r²SCAN, whole hole": "0.00 0.00 0.00 0.00 0.00 0.00 0.01 0.04 0.11 0.25 0.51 0.85 1.16 1.33 1.22 1.06 1.02 1.04 1.04 0.87 0.65 0.53 0.46 0.41 0.39 0.37 0.35 0.34 0.35 0.41 0.47 0.44 0.42 0.41 0.39 0.37 0.39 0.42 0.42 0.39 0.37"}, "peaks_in_eV_(and_Mb)": {"r²SCAN, whole hole": "534.5 (1.33), 543.0 (0.47), 546.7 (0.42)", "r²SCAN, half a hole": "536.8 (1.43), 542.8 (0.56)", "LAK, whole hole": "534.4 (1.29), 536.7 (1.00), 543.0 (0.46), 546.4 (0.42)"}, "edge_eV": {"r²SCAN, whole hole": 532.51, "r²SCAN, half a hole": 532.47, "LAK, whole hole": 532.4}, "mean_energy_eV": {"r²SCAN, whole hole": 538.56, "r²SCAN, half a hole": 538.89, "LAK, whole hole": 538.5}}, {"O": "atom 114", "neighbours_(and_how_many_O_each_metal_has)": "Ga at 1.83 Å (4 O), Zn at 2.03 Å (4 O), Zn at 2.03 Å (4 O), Zn at 2.11 Å (5 O)", "initial-state_shift_in_r²SCAN_eV": 0.36, "cross-section_in_Mb_at_every_0.5_eV_from_528_eV": {"r²SCAN, whole hole": "0.00 0.00 0.00 0.00 0.00 0.00 0.02 0.07 0.15 0.32 0.59 0.82 0.92 0.97 1.08 1.18 1.10 0.98 0.87 0.74 0.62 0.55 0.58 0.56 0.54 0.51 0.48 0.44 0.42 0.43 0.44 0.45 0.47 0.44 0.40 0.38 0.33 0.28 0.28 0.31 0.37"}, "peaks_in_eV_(and_Mb)": {"r²SCAN, whole hole": "535.5 (1.18), 544.0 (0.47)", "r²SCAN, half a hole": "536.0 (1.27), 543.6 (0.60)", "LAK, whole hole": "535.4 (1.16), 543.9 (0.46)"}, "edge_eV": {"r²SCAN, whole hole": 532.34, "r²SCAN, half a hole": 532.33, "LAK, whole hole": 532.18}, "mean_energy_eV": {"r²SCAN, whole hole": 538.57, "r²SCAN, half a hole": 538.94, "LAK, whole hole": 538.53}}, {"O": "atom 112", "neighbours_(and_how_many_O_each_metal_has)": "Ga at 1.81 Å (4 O), Ga at 1.83 Å (4 O), Zn at 2.01 Å (4 O)", "initial-state_shift_in_r²SCAN_eV": -0.06, "cross-section_in_Mb_at_every_0.5_eV_from_528_eV": {"r²SCAN, whole hole": "0.00 0.00 0.00 0.00 0.00 0.00 0.01 0.04 0.10 0.22 0.38 0.62 0.84 0.97 1.11 1.13 0.98 0.88 0.89 0.88 0.84 0.81 0.72 0.62 0.56 0.52 0.50 0.49 0.48 0.45 0.39 0.34 0.31 0.31 0.30 0.28 0.27 0.30 0.33 0.36 0.39"}, "peaks_in_eV_(and_Mb)": {"r²SCAN, whole hole": "535.3 (1.15)", "r²SCAN, half a hole": "535.9 (1.17), 538.4 (1.14)", "LAK, whole hole": "535.0 (1.11)"}, "edge_eV": {"r²SCAN, whole hole": 532.62, "r²SCAN, half a hole": 532.84, "LAK, whole hole": 532.6}, "mean_energy_eV": {"r²SCAN, whole hole": 538.68, "r²SCAN, half a hole": 539.14, "LAK, whole hole": 538.61}}, {"O": "atom 144", "neighbours_(and_how_many_O_each_metal_has)": "Ga at 1.83 Å (4 O), Ga at 1.89 Å (4 O), Zn at 1.93 Å (4 O)", "initial-state_shift_in_r²SCAN_eV": -0.2, "cross-section_in_Mb_at_every_0.5_eV_from_528_eV": {"r²SCAN, whole hole": "0.00 0.00 0.00 0.00 0.00 0.00 0.01 0.04 0.13 0.29 0.48 0.70 0.87 0.87 0.86 0.84 0.81 0.96 1.06 0.98 0.84 0.80 0.78 0.67 0.57 0.52 0.47 0.43 0.36 0.35 0.39 0.40 0.38 0.38 0.40 0.40 0.39 0.38 0.37 0.36 0.38"}, "peaks_in_eV_(and_Mb)": {"r²SCAN, whole hole": "534.2 (0.88), 537.0 (1.06), 543.3 (0.41)", "r²SCAN, half a hole": "535.0 (0.80), 537.0 (1.23), 542.7 (0.52), 545.0 (0.50)", "LAK, whole hole": "535.1 (0.85), 536.9 (1.02), 543.3 (0.40)"}, "edge_eV": {"r²SCAN, whole hole": 532.39, "r²SCAN, half a hole": 532.49, "LAK, whole hole": 532.26}, "mean_energy_eV": {"r²SCAN, whole hole": 538.88, "r²SCAN, half a hole": 539.3, "LAK, whole hole": 538.82}}], "mean_spectrum_of_those_atoms": {"cross-section_in_Mb_at_every_0.5_eV_from_528_eV": {"r²SCAN, whole hole": "0.00 0.00 0.00 0.00 0.00 0.00 0.01 0.05 0.12 0.25 0.44 0.68 0.87 0.98 1.05 1.05 1.00 1.00 1.02 0.94 0.81 0.71 0.64 0.57 0.52 0.50 0.48 0.44 0.41 0.40 0.40 0.39 0.38 0.36 0.35 0.34 0.34 0.35 0.35 0.35 0.36", "r²SCAN, half a hole": "0.00 0.00 0.00 0.00 0.00 0.01 0.03 0.08 0.14 0.24 0.38 0.53 0.68 0.82 0.95 1.02 1.05 1.14 1.22 1.16 1.06 0.99 0.89 0.78 0.72 0.68 0.63 0.57 0.53 0.53 0.52 0.49 0.47 0.44 0.42 0.41 0.40 0.40 0.40 0.41 0.42", "LAK, whole hole": "0.00 0.00 0.00 0.00 0.00 0.00 0.02 0.06 0.15 0.28 0.48 0.68 0.86 0.96 1.03 1.03 0.97 0.98 0.97 0.88 0.76 0.68 0.61 0.54 0.50 0.47 0.45 0.43 0.40 0.39 0.39 0.38 0.37 0.36 0.34 0.33 0.34 0.34 0.34 0.34 0.35"}, "peaks_in_eV_(and_Mb)": {"r²SCAN, whole hole": "535.3 (1.06)", "r²SCAN, half a hole": "537.0 (1.22)", "LAK, whole hole": "535.2 (1.04)"}, "edge_eV": {"r²SCAN, whole hole": 532.5, "r²SCAN, half a hole": 532.53, "LAK, whole hole": 532.39}, "mean_energy_eV": {"r²SCAN, whole hole": 538.69, "r²SCAN, half a hole": 539.1, "LAK, whole hole": 538.64}}, "run_times": ["r²SCAN ground state, with core levels and field gradients, in VASP (156 atoms): 485 s on 16 vCPUs (AMD EPYC).", "r²SCAN single point with a core hole, and its absorption at that density, in VASP, 8 runs (156 atoms): 1,615 to 2,314 s each on 16 vCPUs (AMD EPYC, Intel Xeon).", "r²SCAN single point with half a core hole, and its absorption at that density, in VASP, 8 runs (156 atoms): 1,102 to 2,052 s each on 16 vCPUs (AMD EPYC, Intel Xeon).", "LAK single point with a core hole, and its absorption at that density, in VASP, 8 runs (156 atoms): 1,366 to 2,606 s each on 16 vCPUs (AMD EPYC, Intel Xeon).", "LAK ground state, with core levels and field gradients, in VASP (156 atoms): 611 s on 16 vCPUs (Intel Xeon)."]}